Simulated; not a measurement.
{"formula": "Ca3As2", "space_group": "P-3m1", "property": "refractive index and optical absorption", "method": {"name": "r²SCAN+rVV10 by independent particles, moved to HSE06's gap, without excitons, local fields, phonons or spin–orbit coupling", "program": "dft", "known_error": "In our tests on 54 crystals with direct gaps over 1.2 eV, it missed the refractive index measured below the gap by 3% on average, while Abbe numbers were about a quarter too high, and absorption near the edge was often only half the measured."}, "notes": ["The onsets share the error of HSE06's gap. In our tests on 150 semiconductors to which it gave 1 to 4 eV, HSE06 missed the measured gap by 0.3 eV on average, and was up to about 1 eV too narrow in ionic ones.", "The remaining notes are on the crystal's structure and ground state.", "The gap in r²SCAN+rVV10 is typically 20 to 30% too narrow, by our tests."], "caution": "Some of these results are doubtful; see the notes after them.", "structure": {"cell": {"a": 4.787, "c": 7.043}, "sites": [["Ca", "1a", 0, 0, 0], ["Ca", "2d", "1/3", "2/3", 0.3379], ["As", "2d", "1/3", "2/3", 0.7732]], "relaxed_in": "r²SCAN+rVV10", "starting_structure": "a calculated one from the Alexandria database"}, "values": {"refractive_index_at_long_wavelengths": 2.73, "electronic_permittivity": 7.44, "refractive_index_at_589_nm": 3.27, "refractive_index_at_589_nm_by_polarisation": {"across c": 3.21, "along c": 3.37}, "birefringence_at_long_wavelengths": 0.055, "birefringence_at_589_nm": 0.159, "abbe_number": null, "onset_of_direct_absorption_at_1_per_μm_eV": 2.36, "onset_above_band_gap_eV": 0.56, "onset_of_direct_absorption_at_10_per_μm_eV": 2.56, "direct_absorption_at_589_nm_per_μm": 0.2, "efficiency_of_an_ideal_solar_cell_0.5_μm_thick_by_direct_absorption_percent": 13.3}, "ground_state": {"method": "r²SCAN+rVV10", "program": "dft", "energy_above_hull_meV_per_atom": 22, "magnetic_order": "none"}, "notes_on_the_results": {"notes": ["Every transition is moved up by 0.08 eV, which makes the least direct gap 2.09 eV, as in HSE06. The band gap in HSE06 is 1.80 eV, and without phonons nothing is absorbed between the two.", "The transition across r²SCAN+rVV10's least direct gap, at Γ, is allowed: its Kane energy 2|p|²/m is 2.57 eV, as a mean over polarisations (0.00 across c and 7.7 along c).", "Some polarisation reaches 1 per μm at 2.13 eV, and at 2.41 eV all of them do, a spread of 0.28 eV. By axis, it is first reached at 2.41 eV across c and 2.13 eV along c.", "Up to 9 eV, the mean ε₂, smoothed, has peaks of 13 at 3.3 eV and 9.3 at 5.0 eV.", "Light of 589 nm lies above the direct gap, so the index there is the real part of a complex one, which we haven't tested and which can change fast with the wavelength. The mean index rises by 1.1892 from 656 to 486 nm, for an Abbe number of 1.9, which doesn't count, since the crystal absorbs at or near those wavelengths.", "Sunlight (AM1.5G) offers 19.6 mA/cm² above the band gap of 1.80 eV, of which a film 500 nm thick on a mirror, with no reflection at its front, absorbs 9.7 by direct transitions. With only the radiative loss of a perfect absorber with that gap, a film's efficiency would be 13.3%.", "The remaining notes are on the crystal's structure and ground state.", "The crystal lies 22 meV per atom above another structure of this formula, one from our own calculations in space group Pnma."]}, "run_times": {"this_property": ["HSE06 single point with band energies (5 atoms, 144 k-points, bands at 1 k-point): 24 s on 16 vCPUs (AMD EPYC).", "r²SCAN+rVV10 single point with independent-particle optics, 2 runs (5 atoms, 144 k-points): 12 s (1 k-point for the optics, 25 empty bands) and 2.5 min (41 empty bands) on 4 vCPUs (AMD EPYC).", "Together these used 17 vCPU-minutes."]}}